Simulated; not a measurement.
{"formula": "K3FeSe3", "space_group": "P2_1/c", "property": "refractive index and optical absorption", "method": {"name": "r²SCAN+rVV10 by independent particles, moved to HSE06's gap, without excitons, local fields, phonons or spin–orbit coupling", "program": "dft", "known_error": "We have no test on magnets, and in our tests on 54 other crystals with direct gaps over 1.2 eV, it missed the refractive index measured below the gap by 3% on average."}, "notes": ["In a magnet one shift for all transitions is crude, and those within an ion's own shell, which colour many such crystals, are missing.", "HSE06 can open a false gap in a magnetic chalcogenide, pnictide or intermetallic compound of V, Cr, Fe, Co or Ni that is really a metal, or make a real gap far too wide: in one of our tests three times the measured one.", "The onsets share the error of HSE06's gap. In our tests on 44 magnetic insulators of 3d metals, HSE06 missed the measured gap, mostly an edge of absorption, by 0.7 eV on average, and was usually too wide.", "The remaining notes are on the crystal's structure and ground state.", "Without a U, the gap in r²SCAN+rVV10 of a compound with moments on an open d shell can be several times too narrow.", "r²SCAN+rVV10 can choose the wrong magnetic order, or give one to a crystal that really has none."], "structure": {"cell": {"a": 7.99, "b": 12.691, "c": 10.376, "beta": 127.42}, "sites": [["K", "4e", 0.1197, 0.1282, 0.4791], ["K", "4e", 0.149, 0.0786, 0.8948], ["K", "4e", 0.3771, 0.6871, 0.5833], ["Fe", "4e", 0.4377, 0.0581, 0.346], ["Se", "4e", 0.1413, 0.1723, 0.1874], ["Se", "4e", 0.3475, 0.6157, 0.8748], ["Se", "4e", 0.3725, 0.5531, 0.2615]], "relaxed_in": "r²SCAN+rVV10", "starting_structure": "a measured one from the Crystallography Open Database"}, "values": {"refractive_index_at_long_wavelengths": 2.13, "electronic_permittivity": 4.53, "refractive_index_at_589_nm": 2.39, "refractive_index_at_589_nm_by_polarisation": {"along b": 2.32, "nearly perpendicular to the bc plane": 2.33, "at 6° from c": 2.51}, "birefringence_at_long_wavelengths": 0.104, "birefringence_at_589_nm": 0.191, "abbe_number": null, "onset_of_direct_absorption_at_1_per_μm_eV": 2.46, "onset_above_band_gap_eV": 0.03, "onset_of_direct_absorption_at_10_per_μm_eV": 2.63, "direct_absorption_at_589_nm_per_μm": 0, "efficiency_of_an_ideal_solar_cell_0.5_μm_thick_by_direct_absorption_percent": 13.2}, "ground_state": {"method": "r²SCAN+rVV10", "program": "dft", "energy_above_hull_meV_per_atom": 0, "magnetic_order": "antiferromagnetic"}, "notes_on_the_results": {"notes": ["Every transition is moved up by 0.94 eV, which makes the least direct gap 2.45 eV, as in HSE06. That is also its band gap, to within 0.02 eV.", "The transition across r²SCAN+rVV10's least direct gap is weak: its Kane energy 2|p|²/m is 0.02 eV, as a mean over polarisations. The first transition at that point whose mean Kane energy is 1 eV or more lies 2.33 eV higher.", "The polarisations' onsets lie close together: their spread, from where one reaches 1 per μm to where all do, is 0.03 eV.", "Up to 9 eV, the mean ε₂, smoothed by 0.1 eV, has 5 peaks, of which the lowest in energy and the most prominent are 5.1 at 3.0 eV, 2.5 at 4.3 eV, 4.2 at 5.9 eV and 5.2 at 7.3 eV.", "The mean index rises by 0.4875 from 656 to 486 nm, for an Abbe number of 2.9, which doesn't count, since the crystal absorbs at or near those wavelengths.", "Sunlight (AM1.5G) offers 7.0 mA/cm² above the band gap of 2.44 eV, of which a film 500 nm thick on a mirror, with no reflection at its front, absorbs 6.7. With only the radiative loss of a perfect absorber with that gap, a film's efficiency would be 13.2%."]}, "run_times": {"this_property": ["HSE06 single point with band energies (56 atoms, 4 k-points, bands at 3 k-points, spin-polarised): 3.2 min on 32 vCPUs (AMD EPYC).", "r²SCAN+rVV10 single point with independent-particle optics (56 atoms, 36 k-points, 695 bands, k·p interpolation between the k-points, spin-polarised): 8.2 min on 16 vCPUs (AMD EPYC).", "r²SCAN+rVV10 single point with independent-particle optics (56 atoms, 36 k-points, 1 k-point for the optics, 144 empty bands, spin-polarised): 11 min on 16 vCPUs (AMD EPYC).", "Together these used 6.7 vCPU-hours."]}}